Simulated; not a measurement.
{"material": "amorphous SiO₂/largely crystalline HfO₂ with an oxide layer of 75% W and 25% Ge", "family": "dipole layers between amorphous silica and largely crystalline hafnia", "design": {"dopant": "W", "codopant": "Ge", "share": 25}, "added_cations_1e14_per_cm2": {"Ge": 1.81, "W": 5.44}, "method": "Learned potentials made this structure. NEP89 quenched the two films, and PET-MAD relaxed them, and then, with every mass set to 25 u, melted the middle of the stack at 5000 K, held it at 3200 K for 4.5 ps, cooled it to 1400 K in 9 ps and then to 100 K, and relaxed it. r²SCAN at 500 eV (PAW, Γ point, dipole correction) then relaxed it for up to 12 steps, towards 0.12 eV/Å. Atoms tagged 0 stayed where the potentials put them, and those tagged 2 moved as one body. The undoped stacks' and crystalline oxides' values were calculated beforehand in the DFT code, with the same PAW files. A threshold shift is the vacuum step of a blank, which is the same stack with a layer of HfO₂, less this stack's.", "check_against_measurements": "This method missed its check: for six elements, differences between mean shifts were 0.32 V off, where 0.25 was allowed and predicting no change gives 0.44. That supports a large change's direction, and not its size. The other quantities are unchecked. No measured shift was compared for Ge. No measured shift was compared for W.", "limits": "There is no silicon channel, gate metal or fixed charge, and the layer was put at the interface by hand. The potentials have no explicit long-range electrostatics. PET-MAD's energies favour large dipoles more than r²SCAN's do, so it probably exaggerates differences between layers. The slab's free faces can set its gap. The melt's height is fixed by an assumed volume for each oxide, which the added thickness mostly repeats.", "note": "This is one small glass. Its step scatters from glass to glass by 0.6 to 1.2 V, depending on the layer, so only the mean of many is a prediction. A state's shares are as the DFT code divides it among the atoms, and another division would give other shares.", "zero_of_the_shifts": "The blank only adds HfO₂ to HfO₂, which should shift nothing, yet its vacuum step lies 0.26 ± 0.05 V from that of the stack with no layer, for an unknown cause. So the zero of these shifts is unsure by about that much, and those from the blank were mostly more negative than the measured ones.", "threshold_shift_of_all_cells_V": {"mean": -0.291, "standard_error": 0.09, "cells": 120, "mean_from_the_stack_with_no_layer": -0.028}, "r2SCAN": {"vacuum_step_hafnia_less_silica_eV": -2.05, "slab_gap_eV": 2.752, "highest_filled_state_shares": {"Si": 0.0, "O": 0.95, "Hf": 0.04, "Ge": 0.0, "W": 0.01}, "lowest_empty_state_shares": {"Si": 0.01, "O": 0.37, "Hf": 0.02, "Ge": 0.02, "W": 0.58}, "threshold_shift_V": 0.21, "largest_force_left_eV_per_angstrom": 0.175, "dopants": {"Ge": {"effective_coordination_number": 4.44, "oxygen_bond_angstrom": 1.793, "share_of_its_oxygens_on_Si": 0.11, "share_of_its_oxygens_on_Hf": 0.33}, "W": {"effective_coordination_number": 4.46, "oxygen_bond_angstrom": 1.836, "share_of_its_oxygens_on_Si": 0.04, "share_of_its_oxygens_on_Hf": 0.54}}, "Si_O_Si_bridges": 47, "oxygens_on_one_Si": 2, "O_O_bonds": 0}, "structure_from_the_learned_potentials": {"cell_angstrom": [10.5, 10.5, 30.0], "elements": "Si O O O O Si Si O O O Si O Si O O Si Si O Si Si O O O O O O O Si O O Si O O O O O O O Si O Si Si O O Si O Si O O O O Si O O O O Si O O O Si O O Si O O Si O O Si Si Si O O O O Hf O O Hf Hf O O O O O Hf O O O O O Hf O O O Hf O O O O O O Hf O O Hf Hf Hf O O O O O Hf O O Hf Hf Hf O O Hf O O Hf O O O O Hf Hf O O Hf O Hf O Hf Hf O Hf Hf O O O O O Ge O O O O W O O O O O O W W O Ge W O O O O W O W O O", "tags": "111110100100100011010101010011010011110010011010100100100001111001011011112111211211121112121122212211112122121221111112222221212122112222122222111111111111111111111111111111", "positions_angstrom": [[8.249, 1.129, 13.285], [8.692, 8.712, 9.883], [2.544, 8.53, 11.083], [9.425, 7.392, 13.365], [9.156, 2.464, 13.048], [1.683, 9.349, 5.734], [9.094, 7.151, 9.368], [3.358, 4.165, 8.33], [4.925, 0.256, 5.492], [9.29, 6.439, 10.803], [9.61, 0.079, 5.919], [5.833, 0.377, 7.959], [3.132, 1.923, 11.246], [0.012, 7.313, 8.611], [5.95, 8.423, 5.162], [5.747, 9.278, 8.229], [8.205, 1.959, 9.828], [2.509, 3.339, 11.685], [7.364, 8.308, 6.007], [5.948, 1.012, 11.775], [2.105, 6.207, 7.578], [0.18, 4.364, 12.1], [8.967, 1.576, 5.741], [8.522, 10.352, 12.303], [4.511, 8.769, 7.283], [5.692, 8.677, 9.725], [7.072, 8.589, 7.59], [4.584, 9.181, 5.689], [9.295, 0.777, 10.077], [2.197, 0.667, 11.673], [1.116, 0.447, 8.039], [4.543, 1.738, 11.954], [8.209, 4.13, 6.431], [3.106, 8.949, 5.011], [3.019, 2.316, 16.571], [2.386, 6.001, 12.05], [6.761, 1.467, 10.418], [5.822, 9.907, 11.883], [8.014, 2.541, 6.663], [8.266, 6.064, 8.331], [8.513, 6.642, 12.234], [0.682, 6.831, 7.206], [0.907, 7.991, 6.128], [0.179, 9.419, 11.504], [5.904, 8.393, 11.342], [1.533, 2.036, 8.024], [9.255, 9.885, 10.907], [8.243, 2.182, 8.235], [1.467, 4.971, 9.869], [2.145, 10.183, 7.046], [6.48, 2.259, 6.255], [1.631, 9.832, 10.957], [10.131, 0.107, 7.476], [10.202, 5.732, 6.55], [6.738, 1.589, 13.051], [7.892, 6.78, 5.837], [8.597, 5.654, 6.781], [3.987, 2.076, 7.064], [8.492, 9.428, 5.599], [10.245, 1.804, 15.64], [1.615, 4.672, 11.464], [3.604, 6.479, 9.76], [8.664, 3.305, 10.625], [5.31, 1.259, 6.696], [0.48, 10.253, 5.04], [3.476, 1.897, 9.664], [3.064, 2.584, 8.262], [1.392, 10.237, 9.428], [4.712, 7.439, 11.884], [2.675, 5.5, 8.897], [3.28, 7.109, 11.24], [9.162, 3.808, 12.099], [2.475, 0.687, 18.965], [9.163, 8.89, 15.926], [1.984, 9.371, 23.175], [0.197, 0.029, 17.505], [7.119, 9.482, 19.582], [6.944, 8.638, 14.405], [8.982, 9.371, 23.174], [3.809, 4.402, 19.788], [2.082, 1.555, 20.838], [3.734, 9.045, 24.988], [10.367, 8.006, 21.046], [7.144, 0.118, 21.35], [0.258, 5.542, 21.307], [1.98, 1.398, 22.974], [0.441, 4.417, 19.598], [0.364, 0.341, 21.211], [7.066, 5.607, 21.38], [5.483, 4.119, 23.174], [4.029, 2.815, 21.051], [8.984, 4.123, 23.177], [1.815, 7.182, 21.01], [3.798, 9.35, 13.924], [3.733, 1.352, 24.928], [0.232, 6.604, 24.938], [3.735, 10.484, 23.457], [2.865, 7.109, 15.521], [7.233, 6.603, 24.933], [1.984, 4.123, 23.172], [8.372, 1.694, 17.455], [8.891, 0.068, 19.499], [1.874, 8.949, 20.082], [5.578, 1.577, 20.836], [0.236, 3.793, 24.987], [5.525, 8.184, 19.315], [5.483, 7.899, 24.564], [0.232, 10.486, 23.458], [1.997, 6.652, 17.31], [7.232, 3.793, 24.989], [7.245, 2.594, 20.615], [0.232, 9.047, 24.987], [8.981, 1.399, 22.977], [7.387, 9.881, 17.256], [3.773, 9.361, 19.43], [5.418, 5.74, 19.455], [3.96, 5.533, 21.424], [8.89, 1.535, 20.891], [9.275, 6.495, 17.453], [8.982, 7.899, 24.564], [8.984, 6.65, 22.98], [3.734, 6.603, 24.936], [5.482, 2.647, 24.563], [5.481, 1.398, 22.977], [0.233, 1.353, 24.93], [10.468, 9.247, 19.421], [7.231, 9.044, 24.988], [3.65, 0.24, 21.271], [5.481, 6.646, 22.98], [3.891, 7.914, 21.031], [8.983, 2.648, 24.563], [1.982, 7.9, 24.567], [9.111, 5.443, 19.226], [0.391, 7.625, 18.215], [0.233, 5.238, 23.464], [5.484, 9.369, 23.171], [3.734, 5.237, 23.462], [7.234, 1.352, 24.934], [8.781, 6.701, 20.814], [7.234, 5.235, 23.462], [1.982, 6.65, 22.983], [1.983, 2.648, 24.559], [7.234, 10.486, 23.46], [3.733, 3.794, 24.987], [8.255, 5.067, 12.644], [8.284, 0.613, 14.818], [3.488, 5.05, 17.45], [1.221, 8.961, 14.597], [10.255, 8.025, 14.786], [2.164, 5.9, 19.489], [2.595, 10.479, 16.29], [7.095, 7.994, 21.112], [9.004, 4.561, 16.32], [0.01, 3.587, 16.251], [5.454, 0.219, 19.314], [0.75, 2.591, 17.75], [2.124, 3.313, 19.734], [5.427, 3.655, 15.642], [4.973, 8.731, 16.234], [7.213, 7.544, 11.828], [4.308, 3.508, 16.919], [5.529, 6.854, 20.836], [1.085, 4.156, 15.064], [1.776, 1.124, 17.39], [6.753, 8.53, 16.09], [3.022, 8.275, 17.884], [8.612, 8.006, 19.077], [0.188, 6.726, 15.885], [7.37, 6.934, 16.716], [3.026, 8.929, 15.368], [5.016, 3.106, 18.536], [9.095, 0.492, 16.482], [10.333, 2.814, 20.573], [0.571, 5.024, 17.615]]}, "structure_after_r2SCAN": {"cell_angstrom": [10.5, 10.5, 30.0], "elements": "Si O O O O Si Si O O O Si O Si O O Si Si O Si Si O O O O O O O Si O O Si O O O O O O O Si O Si Si O O Si O Si O O O O Si O O O O Si O O O Si O O Si O O Si O O Si Si Si O O O O Hf O O Hf Hf O O O O O Hf O O O O O Hf O O O Hf O O O O O O Hf O O Hf Hf Hf O O O O O Hf O O Hf Hf Hf O O Hf O O Hf O O O O Hf Hf O O Hf O Hf O Hf Hf O Hf Hf O O O O O Ge O O O O W O O O O O O W W O Ge W O O O O W O W O O", "tags": "111110100100100011010101010011010011110010011010100100100001111001011011112111211211121112121122212211112122121221111112222221212122112222122222111111111111111111111111111111", "positions_angstrom": [[8.269, 1.047, 13.309], [8.687, 8.644, 9.924], [2.58, 8.537, 11.071], [9.369, 7.247, 13.286], [9.201, 2.38, 13.115], [1.683, 9.349, 5.734], [9.098, 7.111, 9.363], [3.358, 4.165, 8.33], [4.925, 0.256, 5.492], [9.282, 6.327, 10.76], [9.61, 0.079, 5.919], [5.833, 0.377, 7.959], [3.157, 1.908, 11.246], [0.012, 7.313, 8.611], [5.95, 8.423, 5.162], [5.747, 9.278, 8.229], [8.223, 1.889, 9.816], [2.56, 3.337, 11.693], [7.364, 8.308, 6.007], [5.977, 0.945, 11.777], [2.105, 6.207, 7.578], [0.202, 4.304, 12.124], [8.967, 1.576, 5.741], [8.544, 10.292, 12.31], [4.511, 8.769, 7.283], [5.687, 8.673, 9.725], [7.072, 8.589, 7.59], [4.584, 9.181, 5.689], [9.301, 0.697, 10.054], [2.2, 0.664, 11.674], [1.116, 0.447, 8.039], [4.568, 1.672, 11.945], [8.209, 4.13, 6.431], [3.106, 8.949, 5.011], [3.158, 1.52, 16.42], [2.374, 6.0, 12.05], [6.784, 1.395, 10.419], [5.864, 9.837, 11.915], [8.014, 2.541, 6.663], [8.266, 6.064, 8.331], [8.468, 6.497, 12.162], [0.682, 6.831, 7.206], [0.907, 7.991, 6.128], [0.204, 9.382, 11.496], [5.908, 8.336, 11.326], [1.533, 2.036, 8.024], [9.27, 9.826, 10.913], [8.243, 2.182, 8.235], [1.474, 4.955, 9.877], [2.145, 10.183, 7.046], [6.48, 2.259, 6.255], [1.645, 9.827, 10.948], [10.131, 0.107, 7.476], [10.202, 5.732, 6.55], [6.767, 1.525, 13.057], [7.892, 6.78, 5.837], [8.597, 5.654, 6.781], [3.987, 2.076, 7.064], [8.492, 9.428, 5.599], [10.476, 1.229, 15.64], [1.63, 4.647, 11.469], [3.601, 6.474, 9.757], [8.721, 3.191, 10.654], [5.31, 1.259, 6.696], [0.48, 10.253, 5.04], [3.482, 1.896, 9.663], [3.064, 2.584, 8.262], [1.402, 10.234, 9.424], [4.719, 7.378, 11.865], [2.675, 5.5, 8.897], [3.277, 7.098, 11.231], [9.196, 3.703, 12.122], [2.572, 0.136, 18.952], [9.336, 8.684, 15.811], [1.933, 8.764, 23.173], [0.223, -0.389, 17.625], [7.096, 8.845, 19.573], [6.939, 8.508, 14.425], [8.932, 8.764, 23.172], [3.66, 3.729, 19.826], [2.11, 0.854, 20.862], [3.684, 8.438, 24.986], [10.328, 7.405, 20.995], [7.082, -0.525, 21.343], [0.174, 4.914, 21.283], [1.929, 0.791, 22.972], [0.319, 3.824, 19.513], [0.3, -0.131, 21.208], [7.011, 4.99, 21.355], [5.432, 3.512, 23.172], [3.967, 2.151, 21.063], [8.933, 3.516, 23.175], [1.773, 6.564, 20.982], [3.836, 8.984, 13.855], [3.682, 0.745, 24.926], [0.181, 5.997, 24.936], [3.684, 9.877, 23.455], [2.847, 6.605, 15.499], [7.183, 5.996, 24.931], [1.934, 3.516, 23.17], [8.431, 1.165, 17.491], [8.835, -0.58, 19.504], [1.828, 8.389, 20.096], [5.516, 0.922, 20.822], [0.185, 3.186, 24.985], [5.52, 7.492, 19.316], [5.432, 7.291, 24.562], [0.182, 9.879, 23.456], [2.03, 6.058, 17.286], [7.181, 3.186, 24.987], [7.122, 1.972, 20.695], [0.182, 8.439, 24.985], [8.93, 0.792, 22.975], [7.348, 9.352, 17.211], [3.767, 8.704, 19.455], [5.307, 5.042, 19.446], [3.882, 4.893, 21.418], [8.79, 0.905, 20.871], [9.251, 5.943, 17.378], [8.932, 7.292, 24.562], [8.934, 6.043, 22.978], [3.684, 5.996, 24.934], [5.432, 2.04, 24.561], [5.43, 0.791, 22.975], [0.182, 0.746, 24.928], [10.44, 8.649, 19.343], [7.181, 8.437, 24.986], [3.664, -0.429, 21.301], [5.43, 6.039, 22.978], [3.855, 7.272, 21.036], [8.932, 2.041, 24.561], [1.932, 7.293, 24.566], [9.054, 4.918, 19.156], [0.394, 7.071, 18.128], [0.183, 4.631, 23.463], [5.433, 8.762, 23.17], [3.683, 4.629, 23.46], [7.183, 0.745, 24.932], [8.757, 6.097, 20.788], [7.183, 4.628, 23.46], [1.931, 6.043, 22.981], [1.933, 2.041, 24.558], [7.184, 9.879, 23.458], [3.682, 3.187, 24.986], [8.229, 4.935, 12.613], [8.288, 0.491, 14.839], [3.359, 4.313, 17.416], [1.28, 8.428, 14.341], [10.262, 7.635, 14.715], [2.103, 5.257, 19.474], [2.483, 9.678, 16.419], [7.076, 7.356, 21.086], [9.073, 3.958, 16.201], [0.124, 3.067, 16.186], [5.432, -0.455, 19.292], [1.014, 2.179, 17.691], [1.902, 2.717, 20.11], [5.537, 3.061, 15.796], [4.873, 8.17, 16.192], [7.186, 7.425, 11.785], [4.297, 2.821, 16.933], [5.494, 6.186, 20.796], [1.215, 3.684, 15.035], [1.821, 0.554, 17.39], [6.656, 8.103, 16.046], [3.112, 7.464, 18.058], [8.594, 7.412, 19.002], [0.069, 6.283, 15.769], [7.484, 6.522, 16.485], [2.981, 8.411, 15.201], [4.875, 2.4, 18.593], [9.166, 0.062, 16.413], [9.833, 2.292, 20.089], [0.518, 4.521, 17.548]]}, "run_times": ["melt and quench of 2 cells with the learned potential PET-MAD, 64 runs (174 atoms): 2,269 to 6,109 s each on 4 vCPUs (AMD EPYC, Intel Xeon).", "r²SCAN relaxation, 127 runs (174 atoms): 127 to 1,361 s each on 16 vCPUs (AMD EPYC, Intel Xeon).", "HSE06 single point, 4 runs (174 atoms): 421 to 807 s each on 16 vCPUs (AMD EPYC, Intel Xeon)."]}